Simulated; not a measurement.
{"title": "GeH₂C₄H₉* → GeH₃* + CH₂C(CH₃)₂(g), at the two atoms of one dimer (Ge–GeH₂C₄H₉ and Ge–H) on otherwise H-covered Si(001)-2×1, with its top layer of Ge", "sort": "β-hydride elimination", "process": "epitaxy on Si from the vapour, or its doping, pretreatment or contamination", "equation": "GeH₂C₄H₉* → GeH₃* + CH₂C(CH₃)₂(g)", "surface": "H-covered Si(001)-2×1, with its top layer of Ge: rows of dimers, eight to a cell. Each dangling bond bears H, except at the reacting site. The site is the two atoms of one dimer (Ge and Ge), of which the first bears GeH₂C₄H₉ and the second H. In the equation, * marks a group on the surface.", "series": [{"series": "β-hydride elimination, as the reaction changes (crystal: Si; face: (001)-2×1; cover of the other sites: H; site: the two atoms of one dimer; other atom's group: H; top layers: with its top layer of Ge)", "what_changes": "the reaction", "here": "GeH₂C₄H₉* → GeH₃* + CH₂C(CH₃)₂(g), at the two atoms of one dimer (Ge–GeH₂C₄H₉ and Ge–H)"}, {"series": "β-hydride elimination, as the top layers change (reaction: GeH₂C₄H₉* → GeH₃* + CH₂C(CH₃)₂(g); crystal: Si; face: (001)-2×1; cover of the other sites: H; site: the two atoms of one dimer; other atom's group: H)", "what_changes": "the top layers", "here": "with its top layer of Ge, at the two atoms of one dimer (Ge–GeH₂C₄H₉ and Ge–H)"}], "method": {"slab": "The slab has 7 atomic layers, and was built at the bulk's r²SCAN+rVV10 lattice constants. Its lowest two layers are held, as is the underside's ending of H. The top's reconstruction and cover were chosen, and weren't tested against others. For this record DFT relaxed all but the 64 held atoms of the slab's 175 (Ge₁₇Si₉₆C₄H₅₈), in a periodic cell of 15.37 by 15.37 Å at 90° (2.36 nm²) that is 30 Å high. Any DFT that went into making the slab beforehand, as for its lattice constants, was done in our DFT code, another plane-wave PAW code.", "dft": "Plane-wave PAW DFT in VASP 6.6.1, with a cutoff of 500 eV, the single k-point (0.25, 0.25), Gaussian smearing of 0.02 eV and a dipole correction. Each gas is one molecule in a box, at the same cutoff. The PAW datasets are VASP's C_GW_new, Ge_d, H_GW and Si, whose projectors are applied in real space on slabs. Structures were converged on r²SCAN+rVV10's own forces, to 0.03 eV/Å unless a doubt says otherwise, by our optimiser, in which a learned potential only chooses the next point. Each energy is then a single point from a fresh start, with its total moment held at a whole number. Where a closed shell on a slab had orbitals that polarise easily, or a narrow gap, a start with opposed moments was tried too, and a triplet if that won, if the gap was narrow or, in r²SCAN+rVV10, if one atom had filled and empty levels close together. A molecule with a small gap was tried at other total moments. Other methods began from r²SCAN+rVV10's moments, and on a slab kept an open shell's total. The lowest state is given, and that search can miss a lower one. The values in HSE06-D3(BJ), rev-vdW-DF2 and RPBE are such single points on r²SCAN+rVV10's structures, and not those methods' own minima or saddles. RPBE has no dispersion term, so can put a state that dispersion binds, as it does a large adsorbed molecule, far too high. Short launches in RPBE start each run, seed its spins, and print the charges of r²SCAN+rVV10's orbitals, which they then hold still. Their energies and forces, of which VASP can warn, aren't used.", "search": "Paths were searched with the potential PET-MAD (PET-MAD-S 1.6, learned from r²SCAN without spin), with D3(BJ) added. From 1 choice of reacting atoms it relaxed 112 poses with the bonds half made, tried to climb from 22 of them to saddles, and drove the bonds from 10 other starts, and found 3 paths, repeats included. 3 of the lowest paths were then tried in DFT. The record gives one that runs downhill from the gas if there is one, and otherwise the lowest, preferring those without side reactions. Each saddle has a negative curvature in DFT, and was followed down on both sides. A lower path, or another reaction altogether, may exist.", "clusters": "A value “on a cluster” is the slab's in HSE06-D3(BJ), plus the named method's less HSE06-D3(BJ)'s on C4H14Ge2, which is cut from each structure around the reacting atoms, with H on its 3 cut bonds. A gas is its own cluster. Those runs are PySCF's, all-electron and scalar-relativistic (X2C), with density fitting and no counterpoise correction. The functionals are in x2c-TZVPPall with added diffuse functions, and the VV10 and rVV10 terms are evaluated on densities that were converged without them. CCSD(T) is on restricted Hartree–Fock orbitals in x2c-TZVPPall, with a frozen core, and without the empty natural orbitals that MP2 and HSE06 hardly fill. MP2 adds those orbitals and the step to x2c-QZVPPall with diffuse functions, without extrapolating. Whatever the cluster leaves out, such as most of a molecule's binding by dispersion, stays the hybrid's. As a test of the cut, the change from r²SCAN+rVV10 to HSE06-D3(BJ) in the barrier differs by 0.04 eV between cluster and slab, or 1% of that value. In six other cases, ωB97M-V's values on a cluster lay a mean 0.07 eV (6%) from its values on the whole slab in our DFT code, mostly binding more, and 0.19 eV (25%) for one adsorption.", "zero_point_terms": "They are harmonic, from the vibrations of 17 atoms at and around the reacting bonds, with all the others held. Each is for r²SCAN+rVV10's own states, and needn't suit a method whose value is between others. DFT's are from central differences of 0.03 Å, which soften the turning of an X–H, so that a free H₂'s or HF's reads up to about 200i cm⁻¹. "}, "known_errors": ["Too few measurements were found to check this sort of step. Against 2 barriers to ethylene's leaving from ethyl groups on Si(001), with and without Ge, with zero-point terms added and the lowest of our mechanisms for each, r²SCAN+rVV10 was off by 0.06 eV on average (3% of their mean size), and too high in 1. On the same structures the error was 0.17 eV (9%) in HSE06-D3(BJ), 0.16 eV (8%) in rev-vdW-DF2, 0.59 eV (31%) in RPBE. Both references rest on desorption peaks with an assumed prefactor, and are uncertain by about 15%. These checks, and any counts of repeated searches, are from calculations in our DFT code, another code. On our DFT code's structures for 81 cases, VASP's barriers and energies differed from that code's by a mean 0.016 eV in r²SCAN+rVV10 (1.4% of their mean size), by 0.009 eV or less in HSE06-D3(BJ) and RPBE (under 1%), and by 0.031 eV in rev-vdW-DF2 (3%). In the 38 quickest of 64 cases that were repeated whole, r²SCAN+rVV10's values differed by a median 0.013 eV (1%). But three of those searches ended with another path or site, and had values up to fourfold, or 1.5 eV, apart.", "In 94 random steps of this kind, a second search with two to four times the tries found a path more than 0.1 eV lower, or one with no barrier, in 6, where barriers averaged 1.0 eV. Six slower ones hadn't ended, and neither search can find a mechanism that wasn't among its routes.", "In our DFT code, a finer k-mesh moved barriers and reaction energies by under 0.01 eV on average (under 1%), and by 0.17 eV at most.", "Energies are electronic ones, extrapolated to no smearing, with no zero-point, thermal or entropy terms and no spin–orbit coupling. They hold for this slab and coverage, and the slab's size wasn't varied for this case."], "reacting_bonds": {"site_and_mechanism": "the group's β H atom goes to the Ge atom that bore the alkyl", "bonds_to_form": ["H171–Ge160"], "bonds_to_break": ["C162–H171", "Ge160–C161"], "bonds_free_to_break_or_stay": ["Ge160–C162"]}, "outcome": "One saddle was found on the path.", "values": [{"quantity": "barrier", "definition": "The energy of the saddle less that of the surface before the step.", "eV": {"r²SCAN+rVV10": 3.28, "CCSD(T) on a cluster": 3.7, "HSE06-D3(BJ)": 3.41, "rev-vdW-DF2": 3.13, "RPBE": 3.29, "ωB97M-V on a cluster": 3.59}, "agreement": "The slab's 3 methods with dispersion span 0.28 eV, or 9% of r²SCAN+rVV10's value.", "zero_point_term_to_add_eV": {"r²SCAN+rVV10": -0.2}}, {"quantity": "reverse barrier", "definition": "The energy of the saddle less that of the path's end.", "eV": {"r²SCAN+rVV10": 2.24, "CCSD(T) on a cluster": 2.7, "HSE06-D3(BJ)": 2.34, "rev-vdW-DF2": 2.18, "RPBE": 2.49, "ωB97M-V on a cluster": 2.6}, "agreement": "The slab's 3 methods with dispersion span 0.16 eV, or 7% of r²SCAN+rVV10's value.", "zero_point_term_to_add_eV": {"r²SCAN+rVV10": -0.01}}, {"quantity": "reaction energy", "definition": "The energy of the products apart less that of the surface before the step. It's negative where the step releases energy. The surface after was relaxed from this path's end, and may not be in its lowest form.", "eV": {"r²SCAN+rVV10": 1.24, "CCSD(T) on a cluster": 1.22, "HSE06-D3(BJ)": 1.3, "rev-vdW-DF2": 1.13, "RPBE": 0.74, "ωB97M-V on a cluster": 1.22}, "agreement": "The slab's 3 methods with dispersion agree on the sign, and span 0.17 eV, or 14% of r²SCAN+rVV10's value. RPBE, without dispersion, has the same sign as r²SCAN+rVV10.", "zero_point_term_to_add_eV": {"r²SCAN+rVV10": -0.2}}, {"quantity": "reaction energy before anything leaves", "definition": "The energy of the path's end less that of the surface before the step.", "eV": {"r²SCAN+rVV10": 1.05, "CCSD(T) on a cluster": 1.0, "HSE06-D3(BJ)": 1.07, "rev-vdW-DF2": 0.94, "RPBE": 0.81, "ωB97M-V on a cluster": 1.0}, "agreement": "The slab's 3 methods with dispersion agree on the sign, and span 0.13 eV, or 12% of r²SCAN+rVV10's value. RPBE, without dispersion, has the same sign as r²SCAN+rVV10.", "zero_point_term_to_add_eV": {"r²SCAN+rVV10": -0.18}}, {"quantity": "desorption energy of what leaves", "definition": "The energy of the products apart less that of the path's end. It includes the surface's relaxation afterwards, and no barrier to it was searched for.", "eV": {"r²SCAN+rVV10": 0.2, "CCSD(T) on a cluster": 0.22, "HSE06-D3(BJ)": 0.23, "rev-vdW-DF2": 0.19, "RPBE": -0.07, "ωB97M-V on a cluster": 0.22}, "agreement": "The slab's 3 methods with dispersion agree on the sign, and span 0.04 eV, or 20% of r²SCAN+rVV10's value. RPBE, without dispersion, has the opposite sign to r²SCAN+rVV10.", "zero_point_term_to_add_eV": {"r²SCAN+rVV10": -0.01}}], "rate_constants": {"about": "log₁₀ of rates in s⁻¹ over one saddle at one site, by harmonic transition-state theory. Each takes its method's energies, and r²SCAN+rVV10's quantum vibrations of the atoms that the zero-point terms cover, with those under 50 cm⁻¹ raised to that. The spread is that of the methods with dispersion. It isn't the whole error, since tunnelling, other paths, anharmonic motion and the other atoms' entropy are left out. None is given where a barrier is too low for the theory, or from a molecule that the method binds by under 3kT. They haven't been checked against measurements, and aren't rates of growth or etching.", "tables": [{"of": "From the surface before the step over the saddle.", "rates": [{"celsius": 400, "log10_per_second": {"r²SCAN+rVV10": -10.1, "CCSD(T) on a cluster": -13.3, "HSE06-D3(BJ)": -11.1, "rev-vdW-DF2": -9.0, "RPBE": -10.2, "ωB97M-V on a cluster": -12.5}, "spread_in_decades": 4.3}, {"celsius": 600, "log10_per_second": {"r²SCAN+rVV10": -4.7, "CCSD(T) on a cluster": -7.1, "HSE06-D3(BJ)": -5.5, "rev-vdW-DF2": -3.8, "RPBE": -4.8, "ωB97M-V on a cluster": -6.5}, "spread_in_decades": 3.3}, {"celsius": 800, "log10_per_second": {"r²SCAN+rVV10": -1.3, "CCSD(T) on a cluster": -3.2, "HSE06-D3(BJ)": -1.9, "rev-vdW-DF2": -0.5, "RPBE": -1.3, "ωB97M-V on a cluster": -2.7}, "spread_in_decades": 2.7}, {"celsius": 1000, "log10_per_second": {"r²SCAN+rVV10": 1.1, "CCSD(T) on a cluster": -0.6, "HSE06-D3(BJ)": 0.6, "rev-vdW-DF2": 1.7, "RPBE": 1.0, "ωB97M-V on a cluster": -0.2}, "spread_in_decades": 2.3}]}, {"of": "Backwards from the path's end over the saddle. The molecule can desorb instead, so this doesn't rank gases by how readily they react.", "rates": [{"celsius": 400, "log10_per_second": {"r²SCAN+rVV10": -6.2, "CCSD(T) on a cluster": -9.7, "HSE06-D3(BJ)": -7.0, "rev-vdW-DF2": null, "RPBE": null, "ωB97M-V on a cluster": -8.9}}]}]}, "notes": ["HSE06-D3(BJ)'s exact exchange is on VASP's coarser grid (PRECFOCK = Fast). "], "states": {"about": "All of these are r²SCAN+rVV10's, unless a key names another method. An atom's number is its place in the cell, and a bonded neighbour is any atom within about 1.3 times the sum of the covalent radii, which at a saddle can be a mere contact. Energies count from the surface before the step, with any arriving gas far away. An imaginary wavenumber is from DFT's curvature along a direction that the optimiser's model gave, so its size is roughly a lower limit. Stiff vibrations are the harmonic ones above 1300 cm⁻¹, of the atoms around the reacting bonds alone. A slab's gap and edges are those of the whole thin slab at its k-points, surface states and underside included, so they aren't the material's own. Those points omit Γ, so they can overstate even the slab's gap, and serve only to compare states. Where a molecule has no bound empty level, its LUMO is a state of its box. The dipole is the whole cell's, and is positive where its positive end is on top. Bader's charges are left out where their basins were doubtful, and on a slab with covalent bonds between like atoms, where their signs can mislead. Hirshfeld's are on another scale, and are usually several times smaller. ", "in_order": [{"state": "the surface before the step", "is": "a minimum", "energy_eV": 0.0, "lengths_Å": {"H171–Ge160": 3.07, "C162–H171": 1.1, "Ge160–C161": 1.96, "Ge160–C162": 2.96}, "bonded_neighbours_Å": {"Ge160": "H174 1.53, H175 1.54, C161 1.96, Ge11 2.42", "C161": "H172 1.10, H173 1.10, C162 1.53, Ge160 1.96", "C162": "H171 1.10, C167 1.53, C163 1.53, C161 1.53", "H171": "C162 1.10"}, "hirshfeld_charges_e": {"Ge160": 0.22, "C161": -0.14, "C162": -0.02, "H171": 0.03}, "gap_eV": {"r²SCAN+rVV10": 2.01, "HSE06-D3(BJ)": 2.45}, "band_edges_from_the_vacuum_eV": {"r²SCAN+rVV10": {"highest_filled": -5.15, "lowest_empty": -3.14}, "HSE06-D3(BJ)": {"highest_filled": -5.38, "lowest_empty": -2.93}}, "dipole_e_Å": 0.45}, {"state": "the path's start", "is": "a minimum", "energy_eV": 0.01, "lengths_Å": {"H171–Ge160": 3.11, "C162–H171": 1.1, "Ge160–C161": 1.96, "Ge160–C162": 2.95}}, {"state": "the saddle", "is": "a saddle", "energy_eV": 3.28, "lengths_Å": {"H171–Ge160": 1.65, "C162–H171": 1.5, "Ge160–C161": 2.18, "Ge160–C162": 2.37}, "angles_deg": {"C162–H171–Ge160": 97, "C161–Ge160–H171": 76, "C162–Ge160–H171": 39}, "imaginary_wavenumber_per_cm": 856, "bonded_neighbours_Å": {"Ge160": "H175 1.53, H174 1.53, H171 1.65, C161 2.18, C162 2.37, Ge11 2.64", "C161": "H173 1.09, H172 1.09, C162 1.44, Ge160 2.18", "C162": "C161 1.44, C163 1.50, C167 1.50, Ge160 2.37", "H171": "Ge160 1.65"}, "hirshfeld_charges_e": {"Ge160": 0.29, "C161": -0.19, "C162": 0.07, "H171": -0.02}, "gap_eV": {"r²SCAN+rVV10": 1.55, "HSE06-D3(BJ)": 2.01}, "dipole_e_Å": 0.94}, {"state": "the path's end", "is": "a minimum", "energy_eV": 1.05, "lengths_Å": {"H171–Ge160": 1.53, "C162–H171": 3.12, "Ge160–C161": 3.65, "Ge160–C162": 3.74}, "bonded_neighbours_Å": {"Ge160": "H174 1.53, H175 1.53, H171 1.53, Ge11 2.42", "C161": "H173 1.09, H172 1.09, C162 1.33", "C162": "C161 1.33, C167 1.50, C163 1.50", "H171": "Ge160 1.53"}, "hirshfeld_charges_e": {"Ge160": 0.18, "C161": -0.12, "C162": 0.02, "H171": -0.06}, "gap_eV": {"r²SCAN+rVV10": 2.01, "HSE06-D3(BJ)": 2.45}, "dipole_e_Å": 0.33}, {"state": "the surface after the step", "is": "a minimum", "lengths_Å": {"H171–Ge160": 1.53}, "stiff_vibrations_per_cm": [2114, 2135, 2139], "bonded_neighbours_Å": {"Ge160": "H171 1.53, H175 1.53, H174 1.53, Ge11 2.42", "H171": "Ge160 1.53"}, "hirshfeld_charges_e": {"Ge160": 0.18, "H171": -0.06}, "gap_eV": {"r²SCAN+rVV10": 2.01, "HSE06-D3(BJ)": 2.45}, "band_edges_from_the_vacuum_eV": {"r²SCAN+rVV10": {"highest_filled": -5.3, "lowest_empty": -3.29}, "HSE06-D3(BJ)": {"highest_filled": -5.52, "lowest_empty": -3.07}}, "dipole_e_Å": 0.25}, {"state": "the leaving gas", "is": "a molecule of C₄H₈", "bonded_neighbours_Å": {"C161": "H172 1.09, H173 1.09, C162 1.33", "C162": "C161 1.33, C163 1.50, C167 1.50"}, "hirshfeld_charges_e": {"C161": -0.12, "C162": 0.02}, "homo_lumo_gap_eV": {"r²SCAN+rVV10": 5.78, "HSE06-D3(BJ)": 6.17}}]}, "structures": {"about": "Positions in Å of the reacting groups and the atoms that hold them, with the vacuum along +z. The slab is periodic in its plane, so two bonded atoms may be printed a cell apart. The minima and saddles are r²SCAN+rVV10's.", "the path's start": "Ge11 8.35 7.67 15.10; Ge160 7.58 7.08 17.33; C161 7.92 8.37 18.78; C162 7.62 9.82 18.43; C163 6.18 10.00 17.96; H164 5.96 11.05 17.76; H165 5.97 9.44 17.04; H166 5.48 9.65 18.73; C167 7.92 10.75 19.60; H168 7.78 11.79 19.32; H169 7.26 10.53 20.44; H170 8.95 10.63 19.95; H171 8.29 10.10 17.60; H172 7.31 8.04 19.63; H173 8.97 8.25 19.06; H174 6.09 6.73 17.23; H175 8.33 5.79 17.66", "the saddle": "Ge11 8.32 7.68 15.16; Ge160 7.26 7.47 17.57; C161 6.38 8.02 19.49; C162 6.67 9.32 18.92; C163 5.53 10.14 18.40; H164 5.86 10.94 17.74; H165 4.79 9.53 17.89; H166 5.04 10.59 19.28; C167 7.84 10.09 19.48; H168 8.17 10.89 18.81; H169 7.49 10.54 20.42; H170 8.68 9.44 19.72; H171 7.29 9.12 17.57; H172 5.33 7.74 19.54; H173 7.00 7.70 20.32; H174 5.96 6.82 17.09; H175 8.49 6.84 18.25", "the path's end": "Ge11 8.35 7.69 15.06; Ge160 7.37 7.68 17.28; C161 5.41 7.40 20.35; C162 5.28 8.72 20.20; C163 4.26 9.32 19.29; H164 4.74 9.93 18.51; H165 3.64 8.56 18.80; H166 3.60 10.00 19.84; C167 6.16 9.69 20.92; H168 6.72 10.30 20.21; H169 5.55 10.38 21.52; H170 6.86 9.19 21.59; H171 7.17 9.12 17.75; H172 4.76 6.70 19.81; H173 6.15 6.97 21.01; H174 6.02 6.98 17.21; H175 8.28 6.95 18.27"}, "run_times": ["relaxations with the learned potential PET-MAD and D3(BJ) (175 atoms): 65 s on 8 vCPUs (AMD EPYC).", "search for the step's paths with the learned potential PET-MAD and D3(BJ) (175 atoms): 5,309 s on 16 vCPUs (AMD EPYC).", "single points of a molecule or a capped cluster in HSE06-D3(BJ), ωB97M-V, r²SCAN+rVV10, in a triple-zeta basis, in PySCF, 5 runs (8 to 20 atoms): 42 to 128 s each on 8 vCPUs (AMD EPYC).", "CCSD(T) of a molecule or a capped cluster in a triple-zeta basis, with MP2 in a quadruple-zeta one, in PySCF, 3 runs (20 atoms): 265 to 418 s each on 16 vCPUs (AMD EPYC, Intel Xeon).", "CCSD(T) of a molecule or a capped cluster in a triple-zeta basis, with MP2 in a quadruple-zeta one, in PySCF, 2 runs (8 to 12 atoms): 31 to 38 s each on 8 vCPUs (AMD EPYC)."]}